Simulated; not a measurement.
{"formula": "Rb2Li2BaF7", "space_group": "I4/mmm", "property": "magnetocrystalline anisotropy and orbital moments", "method": {"name": "r²SCAN with spin–orbit coupling, by second variation with a local stand-in for r²SCAN's exchange–correlation kernel in the spins' response", "program": "dft", "known_error": "On 20 ferromagnetic metals in our tests, given their measured structures and orders, it had the measured easy direction for 15 and the anisotropy constant within a factor of two for 10, but another order can reverse its sign."}, "notes": ["These values belong to the calculated collinear order, which may well not be the real one, and another order would have others.", "The finest k-mesh has 1,944 points, with 104 empty bands and a smearing of 0.1 eV.", "An element's sites are numbered as they come in the structure.", "The remaining notes are on the crystal's structure and ground state.", "r²SCAN can give a metal moments that are too large, or that the real one lacks, and can choose the wrong order."], "caution": "The crystal's structure or ground state is in some doubt; see the notes after the results.", "values": {"anisotropy_constant_MJ_per_m3": null}, "structure": {"cell": {"a": 4.025, "c": 21.739}, "sites": [["Rb", "4e", 0, 0, 0.1816], ["Li", "4e", 0, 0, 0.4038], ["Ba", "2a", 0, 0, 0], ["F", "2b", 0, 0, 0.5], ["F", "4e", 0, 0, 0.3132], ["F", "8g", 0, 0.5, 0.0867]], "relaxed_in": "r²SCAN", "starting_structure": "a calculated one from the Alexandria database"}, "ground_state": {"method": "r²SCAN", "program": "dft", "energy_above_hull_meV_per_atom": 38, "magnetic_order": "ferromagnetic", "kind_of_order_is_decided_in_this_method": false}, "notes_on_the_results": {"notes": ["None of the figures below is given as a value, since it is an oxide or a halide that comes out as a metal, which is often false and then spoils the anisotropy.", "Spin–orbit coupling is added to the collinear state by second variation. In r²SCAN the spin moments within atomic spheres are F1 0.15, F2 0.15, F3 0.13 μB. The net spin moment gives μ₀M = 0.07 T.", "The easy axis comes out as c. Spins at right angles to it, along a, cost 0.0180 meV per magnetic atom more, so K = 0.114 MJ/m³, to within about 0.214 from the k-points and their smearing.", "Orbital moments within atomic spheres, in second variation, with the spins along c and then along a, and positive where parallel to the atom's spin: F1 0.015 and 0.017; F2 0.017 and 0.009; F3 0.012 and 0.014 μB.", "The remaining notes are on the crystal's structure and ground state.", "The magnetic order is undecided, since the lowest states are too close to rank with confidence.", "The ground state's Fermi level lies about 0.1 eV below a gap of about 7.8 eV, with 1 hole between them for every 12 atoms. The crystal's carriers and moments are those of holes in its anions' p bands. A functional without exact exchange spreads such holes too far, and so can a hybrid on the same symmetric structure. A real crystal would probably trap them, on single anions or in bonds between two, and not be a magnetic metal."]}, "run_times": {"this_property": ["r²SCAN single point with force-theorem magnetic anisotropy, 2 runs (12 atoms, 243 k-points, spin-polarised): 34 s and 78 s (1,944-point k-mesh for the non-self-consistent bands) on 16 vCPUs (Intel Xeon).", "pymatgen, Ewald sums of magnetic dipoles: 1 s on 4 vCPUs (AMD EPYC).", "Together these used 30 vCPU-minutes."]}}